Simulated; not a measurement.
{"formula": "V2Si", "space_group": "Pnma", "property": "optical response and colour of a metal", "method": {"name": "r²SCAN", "program": "dft", "known_error": "In our tests on 21 metals, its reflectance near 633 nm missed the measured one by 4 percentage points in the median, but by 19 to 28 in copper, TiN and AuAl₂, and in an earlier test by 38 in VN."}, "notes": ["The spectrum is that of independent particles, without local fields or spin–orbit coupling. The free electrons' damping isn't calculated, but taken as 0.1 eV. The transitions between bands are smeared by 0.1 eV, and their lifetimes, which would smooth peaks and dips, are left out.", "A reflectance is a flat surface's at normal incidence, and the colour is that of its mirror reflection in daylight. They and ε are means over polarisations. The film is free-standing and has that mean ε, and the sunlight is AM1.5G. The sphere is far smaller than the wavelength, and a value for a range is a mean over photon energy.", "The lowest plasmon is taken as the first energy at which ε₁ rises through zero with an ε₂ under 2, or under 5 if that zero is sharp. The strongest peak of energy loss can lie far higher. Over 8 eV ε₁ often grazes zero, so the plasmon can be many eV wide, and another zero could have counted. Its energy hasn't been tested against measurement."], "values": {"unscreened_plasma_energy_of_free_electrons_eV": 3.29, "least_unscreened_plasma_energy_over_polarisations_eV": 2.83, "polarisation_of_plasmon_and_onset": "along c", "lowest_plasmon_eV": 21.21, "interband_onset_eV": null, "reflectance_percent": {"450 nm": 54, "550 nm": 55, "633 nm": 56, "650 nm": 56}, "permittivity_at_633_nm": {"ε1": 4.2, "ε2": 27}, "interband_ε2": {"0.5 eV": 65, "0.75 eV": 53, "1 eV": 38, "1.25 eV": 35, "1.5 eV": 29, "2 eV": 27, "3 eV": 20, "5 eV": 9.9}, "colour_CIELAB": {"L*": 79, "a*": 1, "b*": 1, "C*": 2}, "sunlight_absorbed_by_an_opaque_piece_percent": 42, "daylight_through_a_10_nm_film_percent": 18, "width_of_hyperbolic_range_eV": 0.0, "absorption_of_a_small_sphere_in_water_um2_per_um3": {"400 to 700 nm": 11, "700 to 1350 nm": 4.2}, "mean_interband_ε2_from_800_to_2500_nm": 43}, "structure": {"cell": {"a": 5.042, "b": 4.027, "c": 7.625}, "sites": [["V", "4c", 0.1257, 0.25, 0.2081], ["V", "4c", 0.141, 0.25, 0.5429], ["Si", "4c", 0.1621, 0.25, 0.8713]], "relaxed_in": "r²SCAN", "starting_structure": "a calculated one from the Open Quantum Materials Database"}, "ground_state": {"method": "r²SCAN", "program": "dft", "energy_above_hull_meV_per_atom": 98, "magnetic_order": "none"}, "notes_on_the_results": {"notes": ["The free electrons' plasma energy is 3.29 eV (2.8 along a, 3.3 along b and 3.7 along c). The plasmon is given for light polarised along c, where the crystal conducts best. That polarisation's ε₁ first rises through zero at 0.97 eV, but with an ε₂ of 36 that is too damped to count as a plasmon. The lowest zero that is sharp, or has little loss, is the plasmon at 21.21 eV.", "For light polarised along c, the ε₂ of the transitions between bands is already over 1 at 0.3 eV, the lowest energy that is looked at, so no onset is given. A clear window, in which it stays under 1 just above the plasmon, is looked for only where the plasmon lies under 5 eV.", "At 633 nm, depending on the polarisation, it reflects 56% along a, 58% along b and 55% along c, a contrast of 2 points by the unrounded values.", "The absorption of a small sphere of it in water has no strong, clear peak between 0.5 and 5 eV, but rises to 50 μm² per μm³ by 5 eV. The sphere's plasmon needs ε₁ near −3.5 and a small ε₂.", "From 0.36 eV to 1.05 eV, ε₁ is negative for one polarisation and positive for another, and that is the widest of several such stretches. But to count as hyperbolic it has to be larger in size than ε₂ in both, and no such range is 0.05 eV wide. Within that stretch it comes nearest at 0.80 eV, where ε is 9.3 + 45i along a, −10 + 51i along b and −7.9 + 50i along c."]}, "run_times": {"this_property": ["r²SCAN single point with independent-particle optics (12 atoms, 378 k-points, 90 empty bands): 29 min on 4 vCPUs (AMD EPYC)."]}}